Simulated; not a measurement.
{"reaction": "La(thd)3 → La(thd)2 + thd", "what": "Loss of thd from tris(2,2,6,6-tetramethyl-3,5-heptanedionato)lanthanum as a radical, in the gas", "ligands": {"thd": "2,2,6,6-tetramethyl-3,5-heptanedionato"}, "about": "Each species is calculated as one uncharged molecule in vacuum, in its lowest form found, whatever its form in a real solid, liquid or vapour. Molecules are chosen to fill series, and some have never been made.", "series": ["Loss of thd from M(thd)3 as a radical, in the gas", "Loss of X from LaX3 as a radical, in the gas"], "method": {"program": "The DFT code, in Gaussian basis sets, with all electrons and scalar relativity (X2C).", "structures": "Shapes, conformers and spins were searched with the learned potential OrbMol-v2. The lowest few of each spin were then relaxed in PBE0-D3(BJ), which also gave the harmonic vibrations. That used x2c-TZVPPall on C and H, and the energies' basis on other atoms.", "energies": "Single points on those structures, each with a search for lower electronic states, in x2c-TZVPPall (quadruple zeta from K on) with added diffuse functions, and with no counterpoise correction. Open shells are unrestricted, and so is a singlet where that lowers it. Each species has the spin that is lowest in ωB97M-V, which is the main method. ωB97M(2) is a double hybrid. Its second-order term can fail badly for a partly filled d shell, above all in the first row.", "thermal_terms": "An ideal gas at 1 bar, of rigid rotors with PBE0-D3(BJ)'s unscaled harmonic vibrations. The entropy of modes under about 100 cm⁻¹ is damped by Grimme's formula. Only one conformer counts, so entropies and free energies of floppy molecules are rough. All the methods share these terms, and the spin–orbit shift.", "charges_and_bond_orders": "Intrinsic charges and spin populations come from the DFT code's own form of intrinsic atomic orbitals, and bond orders are Wiberg–Mayer indices in similar orbitals.", "spin_orbit_coupling": "Its shift is that of self-consistent two-component PBE0, in a triple-zeta basis with spin–orbit core potentials on heavy atoms. A light degenerate radical has its first-order lowering instead, and a free F, Cl or Br atom has its hydride's shift plus that lowering (an atom's from the DFT code's built-in PBE atom)."}, "check_against_measurements": "This reaction counts as unchecked, as the check had too few cases like it. On 30 measured transition metals' bond enthalpies (nearly all to F, Cl or methyl, and none of them to Zr or Hf), ωB97M-V is off by a mean of 18 kJ/mol (4.8%), and passes the marks that were set beforehand.", "check_of_the_search": "Of 139 random reactions that were searched again, with 2.5 times the effort and other random starts, 0 of 263 species and 2 of 32 saddles came out over 4 kJ/mol lower. The largest fall in a barrier was 41 kJ/mol (13%). The reaction enthalpies moved by a mean of 0.1 kJ/mol (0.04%). That leaves out 1 whose repeat hadn't ended.", "doubts": ["Some of these results are doubtful; see the notes after them."], "products_less_reactants": {"enthalpy_at_298_K_kJ_per_mol": {"ωB97M-V": 522.4, "PBE0-D3(BJ)": 491.6, "r²SCAN-D4": 475.7, "ωB97M(2)": 528.6}, "agreement": "The 4 values agree on its sign. They span 53 kJ/mol, or 10% of ωB97M-V's.", "its_parts_kJ_per_mol": {"ωB97M-V electronic energy": 538.4, "spin–orbit shift": -0.4, "PBE0-D3(BJ) zero-point energy": -14.7, "heating to 298 K": -0.9}, "PBE0-D3(BJ)_entropy_at_298_K_J_per_mol_K": 220, "ωB97M-V_Gibbs_energy_at_1_bar_kJ_per_mol": {"298 K": 457, "500 K": 408, "700 K": 358}, "D3(BJ)_dispersion's_part_of_PBE0's_value_kJ_per_mol": 28.6}, "the_broken_bond_in_PBE0-D3(BJ)": {"ligand": "thd", "binds": "by 2 of its 2 possible donor atoms", "distances_Å": {"La–O": [2.388, 2.389]}, "sum_of_those_bonds'_orders": 0.93, "ligand's_intrinsic_charge_e": -0.46, "ligand's_Bader_charge_e": -0.77, "electronic_energy_to_part_the_unrelaxed_fragments_kJ_per_mol": 597, "their_relaxation_afterwards_kJ_per_mol": {"the rest": -46, "the ligand": -43}}, "ceilings_on_the_rate": {"method": "A rough ceiling, as no path was searched: the equilibrium constant, times the rate at which the two products would rejoin if every collision of hard spheres 5 Å across did so, and at most kT/h. A barrier to rejoining, a change of spin or the need to line up makes the real rate lower, perhaps by powers of ten. It's the forward rate alone, in the high-pressure limit, so a small molecule at a reactor's pressure can be far slower, and a surface far faster. The rates aren't checked against measurements, and an error of 10 kJ/mol changes one 8-fold at 300 °C. The methods share their entropies, whose error can be tenfold too, and isn't in the spread.", "200 °C": {"log10_of_the_rate_per_s": {"ωB97M-V": -36.2, "PBE0-D3(BJ)": -32.8, "r²SCAN-D4": -31.1, "ωB97M(2)": -36.9}, "spread_across_methods_in_powers_of_ten": 5.8, "in_ωB97M-V": {"set_by": "the products' parting", "ΔH_kJ_per_mol": 521, "log10_of_the_prefactor_of_exp(−ΔH/RT)_per_s": 21.3}}, "300 °C": {"log10_of_the_rate_per_s": {"ωB97M-V": -26.0, "PBE0-D3(BJ)": -23.2, "r²SCAN-D4": -21.8, "ωB97M(2)": -26.6}, "spread_across_methods_in_powers_of_ten": 4.8, "in_ωB97M-V": {"set_by": "the products' parting", "ΔH_kJ_per_mol": 521, "log10_of_the_prefactor_of_exp(−ΔH/RT)_per_s": 21.4}}, "400 °C": {"log10_of_the_rate_per_s": {"ωB97M-V": -18.9, "PBE0-D3(BJ)": -16.5, "r²SCAN-D4": -15.3, "ωB97M(2)": -19.4}, "spread_across_methods_in_powers_of_ten": 4.1, "in_ωB97M-V": {"set_by": "the products' parting", "ΔH_kJ_per_mol": 520, "log10_of_the_prefactor_of_exp(−ΔH/RT)_per_s": 21.4}}}, "species": [{"species": "La(thd)3", "name": "tris(2,2,6,6-tetramethyl-3,5-heptanedionato)lanthanum", "formula": "C33H57LaO6", "spin": "singlet", "starts_relaxed": {"by the learned potential": 68, "by DFT, until clearly higher": 3}, "in_PBE0-D3(BJ)": {"bonds_to_the_centre": [{"ligand": "thd", "count": 3, "binds": "by 2 of its 2 possible donor atoms", "distances_Å": {"La–O": [2.387, 2.388]}, "sum_of_those_bonds'_orders": 0.93, "ligand's_intrinsic_charge_e": -0.46}], "angles_degrees": {"O–La–O": [70, 90, 91, 92, 130, 131, 132, 133]}, "centre's_charge_e": {"intrinsic": 1.37, "Bader": 2.32}, "dipole_moment_D": 0.1, "highest_filled_level_eV": -6.4, "orbital_gap_eV": 5.19, "zero_point_energy_kJ_per_mol": 2217.1, "entropy_at_298_K_J_per_mol_K": 1148, "strongest_harmonic_infrared_bands_[cm⁻¹,km/mol]": [[1470, 511], [1491, 689], [1566, 1539], [1630, 2256], [3120, 458]], "atoms_Å": "La 0.000 0.000 0.000; C 3.743 3.305 0.626; C 2.396 4.028 0.716; C 2.503 5.174 1.713; C 2.025 4.585 -0.662; C 1.343 2.983 1.083; O 1.237 2.024 0.266; C 0.570 3.107 2.243; C -0.412 2.187 2.631; C -1.220 2.384 3.914; C -0.979 1.156 4.796; C -0.853 3.643 4.688; C -2.698 2.443 3.517; O -0.701 1.148 1.973; H 4.036 2.900 1.597; H 4.518 4.003 0.301; H 3.691 2.483 -0.087; H 2.785 4.822 2.707; H 1.566 5.728 1.795; H 3.272 5.873 1.379; H 1.947 3.782 -1.393; H 2.789 5.291 -0.995; H 1.069 5.113 -0.627; H 0.739 3.962 2.873; H 0.069 1.090 5.098; H -1.240 0.243 4.263; H -1.589 1.223 5.700; H -1.027 4.546 4.099; H 0.191 3.633 5.007; H -1.472 3.709 5.585; H -2.901 3.315 2.891; H -3.320 2.516 4.412; H -2.983 1.548 2.964; C -0.898 -4.594 1.929; C 0.446 -4.052 2.423; C 1.417 -5.208 2.615; C 0.244 -3.330 3.758; C 0.916 -3.008 1.410; O 0.122 -2.041 1.234; C 2.141 -3.143 0.744; C 2.627 -2.222 -0.192; C 3.971 -2.435 -0.888; C 4.848 -1.222 -0.566; C 4.692 -3.707 -0.465; C 3.701 -2.481 -2.395; O 2.014 -1.170 -0.529; H -1.306 -5.296 2.660; H -1.612 -3.782 1.788; H -0.784 -5.121 0.979; H 2.386 -4.866 2.985; H 1.010 -5.904 3.351; H 1.577 -5.762 1.688; H -0.155 -4.025 4.499; H -0.454 -2.500 3.645; H 1.189 -2.935 4.137; H 2.742 -4.006 0.963; H 4.353 -0.299 -0.867; H 5.062 -1.165 0.504; H 5.799 -1.300 -1.098; H 4.921 -3.708 0.603; H 5.638 -3.784 -1.005; H 4.107 -4.600 -0.694; H 3.188 -1.577 -2.721; H 3.081 -3.342 -2.656; H 4.644 -2.565 -2.939; C -5.349 -0.701 -2.623; C -4.469 -0.783 -1.384; C -5.034 0.135 -0.297; C -4.447 -2.226 -0.871; C -3.018 -0.363 -1.625; O -2.270 -0.427 -0.608; C -2.585 0.056 -2.888; C -1.273 0.456 -3.171; C -0.867 0.900 -4.577; C 0.262 -0.027 -5.038; C -2.001 0.859 -5.591; C -0.335 2.332 -4.466; O -0.345 0.483 -2.314; H -6.363 -1.016 -2.368; H -4.991 -1.356 -3.420; H -5.408 0.317 -3.013; H -6.052 -0.171 -0.045; H -4.421 0.088 0.603; H -5.066 1.172 -0.638; H -4.053 -2.906 -1.629; H -3.825 -2.308 0.020; H -5.461 -2.546 -0.621; H -3.302 0.071 -3.689; H 1.088 -0.010 -4.328; H 0.631 0.295 -6.014; H -0.091 -1.057 -5.131; H -2.399 -0.150 -5.714; H -2.822 1.522 -5.309; H -1.630 1.189 -6.563; H -1.121 3.018 -4.143; H 0.031 2.668 -5.439; H 0.483 2.384 -3.747"}}, {"species": "La(thd)2", "name": "bis(2,2,6,6-tetramethyl-3,5-heptanedionato)lanthanum", "formula": "C22H38LaO4", "spin": "doublet", "⟨S²⟩_in_ωB97M-V": 0.773, "starts_relaxed": {"by the learned potential": 56, "by DFT, until clearly higher": 3}, "in_PBE0-D3(BJ)": {"bonds_to_the_centre": [{"ligand": "thd", "count": 1, "binds": "by 2 of its 2 possible donor atoms", "distances_Å": {"La–O": [2.19, 2.19]}, "sum_of_those_bonds'_orders": 1.7, "ligand's_intrinsic_charge_e": -0.84}, {"ligand": "thd", "count": 1, "binds": "by 2 of its 2 possible donor atoms", "distances_Å": {"La–O": [2.38, 2.384]}, "sum_of_those_bonds'_orders": 0.95, "ligand's_intrinsic_charge_e": -0.49}], "angles_degrees": {"O–La–O": [73, 81, 127, 128]}, "centre's_charge_e": {"intrinsic": 1.32, "Bader": 2.16}, "centre's_intrinsic_spin_population": 0.21, "dipole_moment_D": 4.84, "highest_filled_level_eV": -3.27, "orbital_gap_eV": 1.51, "zero_point_energy_kJ_per_mol": 1471.6, "entropy_at_298_K_J_per_mol_K": 846, "strongest_harmonic_infrared_bands_[cm⁻¹,km/mol]": [[1306, 258], [1439, 384], [1559, 526], [3042, 295], [3123, 264]], "atoms_Å": "La 0.000 0.000 0.000; C -2.583 -1.736 -3.822; C -3.436 -0.917 -2.846; C -4.827 -1.532 -2.775; C -3.556 0.517 -3.374; C -2.730 -0.880 -1.503; O -1.513 -0.342 -1.546; C -3.297 -1.363 -0.324; C -2.761 -1.392 0.962; C -3.502 -1.950 2.163; C -2.672 -3.093 2.759; C -3.640 -0.839 3.210; C -4.889 -2.477 1.820; O -1.546 -0.925 1.245; H -1.576 -1.324 -3.891; H -2.506 -2.774 -3.490; H -3.029 -1.728 -4.820; H -5.483 -0.968 -2.109; H -4.793 -2.567 -2.428; H -5.279 -1.529 -3.769; H -4.000 0.521 -4.372; H -4.187 1.119 -2.716; H -2.574 0.988 -3.432; H -4.289 -1.773 -0.422; H -2.584 -3.918 2.047; H -1.669 -2.749 3.011; H -3.145 -3.476 3.667; H -2.662 -0.436 3.474; H -4.255 -0.022 2.827; H -4.111 -1.225 4.118; H -5.367 -2.862 2.723; H -4.843 -3.291 1.094; H -5.529 -1.691 1.415; C 4.644 -1.821 0.914; C 4.685 -0.693 -0.120; C 4.653 -1.293 -1.529; C 5.972 0.102 0.056; C 3.412 0.136 0.054; O 2.327 -0.511 -0.087; C 3.483 1.504 0.347; C 2.397 2.371 0.527; C 2.621 3.848 0.848; C 4.088 4.246 0.945; C 1.931 4.138 2.184; C 1.950 4.666 -0.260; O 1.179 2.019 0.443; H 4.670 -1.423 1.931; H 3.740 -2.418 0.801; H 5.510 -2.473 0.784; H 5.519 -1.941 -1.674; H 3.749 -1.882 -1.679; H 4.685 -0.509 -2.290; H 6.057 0.907 -0.676; H 6.050 0.533 1.056; H 6.826 -0.563 -0.084; H 4.465 1.929 0.444; H 4.618 4.079 0.006; H 4.156 5.311 1.176; H 4.605 3.703 1.738; H 2.018 5.200 2.422; H 0.874 3.877 2.139; H 2.393 3.570 2.995; H 0.893 4.413 -0.342; H 2.036 5.731 -0.036; H 2.425 4.483 -1.226"}}, {"species": "thd", "name": "the neutral radical of the 2,2,6,6-tetramethyl-3,5-heptanedionato ligand", "formula": "C11H19O2", "smiles": "CC(C)(C)C(=O)C=C([O])C(C)(C)C", "spin": "doublet", "⟨S²⟩_in_ωB97M-V": 0.768}], "notes_on_the_results": {"doubts": ["Without the double hybrid the functionals' values of the reaction energy still span 47 kJ/mol, and no CCSD(T) decides between them."]}, "run_times": ["search over shapes, conformers and spins, with the learned potential OrbMol-v2, 3 runs (32 to 97 atoms): 176 to 3,456 s each on 4 vCPUs (AMD EPYC).", "PBE0-D3(BJ) relaxations and vibrations, in the DFT code, 2 runs (65 to 97 atoms): 182 to 205 s each on one H200.", "single points in four functionals, with PBE0's charges and bond orders, in the DFT code, 2 runs (65 to 97 atoms): 69 to 93 s each on one H200.", "PBE0-D3(BJ) relaxations and vibrations, in the DFT code (32 atoms): 229 s on 16 vCPUs (AMD EPYC).", "single points in four functionals, with PBE0's charges and bond orders, in the DFT code (32 atoms): 104 s on 16 vCPUs (AMD EPYC).", "PBE0 single points without and with spin–orbit coupling, in the DFT code, 2 runs (65 to 97 atoms): 61 to 955 s each on 32 vCPUs (AMD EPYC, Intel Xeon).", "PBE0 single points without and with spin–orbit coupling, in the DFT code (32 atoms): 446 s on 8 vCPUs (AMD EPYC).", "PBE0-D3(BJ) single points of the two unrelaxed fragments, in the DFT code (65 atoms): 104 s on 32 vCPUs (Intel Xeon)."]}